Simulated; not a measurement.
{"formula": "Rb2AcNpTe4", "space_group": "P2/m", "property": "magnetic ordering temperature, exchange couplings and magnons", "method": {"name": "r²SCAN+rVV10 fit to collinear orders' energies, with a classical Monte Carlo", "program": "The DFT code and UppASD 6.0.2", "known_error": "Our tests had too few crystals with such spins to give its error."}, "notes": ["The couplings are from the energies of collinear orders, with the relaxed crystal held. 12 runs were made, in cells of up to 16 atoms. The k-meshes have 16 to 24 points.", "The Curie–Weiss temperature is much rougher than an ordering temperature, and can have the wrong sign where couplings compete.", "With the same couplings, quantum spins S would have mean-field and Curie–Weiss temperatures (S + 1)/S times as large as these classical ones.", "The remaining notes are on the crystal's structure and ground state.", "A partly filled 5f shell has several states in r²SCAN, and a calculation can end in one that is up to 0.1 eV per atom above the lowest, with another gap and another ranking of the magnetic orders.", "The ground state's moments on neptunium are the spins alone, without the orbital moments that spin–orbit coupling brings. The real moments on neptunium, and their order, may be quite different, or they may vanish.", "With moments on an open 5f shell, the gap in r²SCAN+rVV10 was typically one to two thirds of HSE06's in our tests, both without spin–orbit coupling, which may narrow them.", "With spin–orbit coupling a gap in r²SCAN+rVV10 is usually too narrow, so it needn't be nearer the real one than the gap without.", "r²SCAN+rVV10 can choose the wrong magnetic order, or give one to a crystal that really has none."], "caution": "Some of these results are doubtful; see the notes after them.", "values": {"neel_temperature_K": null}, "structure": {"cell": {"a": 8.211, "b": 4.723, "c": 8.867, "beta": 107.81}, "sites": [["Rb", "1a", 0, 0, 0], ["Rb", "1e", 0.5, 0.5, 0], ["Ac", "1f", 0, 0.5, 0.5], ["Np", "1g", 0.5, 0, 0.5], ["Te", "2m", 0.2492, 0, 0.7143], ["Te", "2n", 0.2739, 0.5, 0.2913]], "relaxed_in": "r²SCAN+rVV10", "starting_structure": "a calculated one from the Alexandria database"}, "ground_state": {"method": "r²SCAN+rVV10", "program": "dft", "energy_above_hull_meV_per_atom": 8, "magnetic_order": "antiferromagnetic"}, "notes_on_the_results": {"notes": ["The fit is too poor for any of the figures below to be given as a value. Such a misfit comes from couplings of more than two spins, from orbitals that are filled differently in different orders, or from longer couplings than could be fitted.", "They are fitted to E = −Σ J e·e over pairs of unit vectors, so a positive J favours parallel spins. There are 3 couplings, out to 8.9 Å, which take in those of longer bonds. Of the couplings, 2 are too small to tell from none, and taken as none. The fit misses the energies by 3.9 meV per spin, where those energies span 15 meV per spin. The spins are Np 4.0 μB, by the orders' net moments. Spin–orbit coupling is left out, and the functional describes the f moments of Np badly, so what follows may be far from the truth.", "The chief couplings in meV, each with the first atom's number of such neighbours: Np–Np −4.30 (2 at 4.72 Å).", "All of one atom's couplings add up to: Np −8.59 meV.", "Cooled in UppASD, the model ends in a spiral or canted state, 8.6 meV per spin below this order. In that state the Np–Np pairs at 4.72 Å that are parallel in this order have a mean cosine of −1.00.", "In a classical Monte Carlo (UppASD) it is disordered even at a twenty-fifth of the 33 K of mean field, so no ordering temperature or magnons are given. Its couplings of over a twentieth of the strongest join the spins only into chains. The Curie–Weiss temperature is −33 K for these classical spins."]}, "run_times": {"this_property": ["r²SCAN+rVV10 single point, 12 runs (16 atoms, spin-polarised): from 51 s to 9.3 min (both of those: 16 k-points) on 16 vCPUs (Intel Xeon), summing to 52 min.", "UppASD, classical Heisenberg Monte Carlo temperature scan with the model's ground state (2 spins and 2 couplings per cell, supercells of some thousands of spins): 20 s on 16 vCPUs (AMD EPYC).", "Together these used 14 vCPU-hours."]}}